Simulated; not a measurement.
{"formula": "MgAu6Zn5", "space_group": "Immm", "property": "relaxed structure and formation energy", "method": {"name": "r²SCAN", "program": "dft", "known_error": "On alloys and other crystals with few anions or none in our tests, it missed measured formation enthalpies by 0.05 eV per atom and volumes by 1.5% on average. Its competing phases and elements may have used any of our builds. Put on one zero, their energies agreed within 0.13 meV per atom in nine of ten, but about one magnetic run in fifty ended in another state."}, "notes": ["A learned potential took the relaxation's first steps, and DFT finished it. No distortion of lower symmetry was looked for, except any that an order of spins or orbitals brings, so the crystal may be unstable against one.", "The values with spin–orbit coupling rest on a further run, with no atom moved. All the others leave it out.", "The hull is built from a list of measured and predicted phases of these elements, in the same method. Most of those were relaxed by a learned potential and then loosely by DFT, which in a few left the potential's cell as it was.", "In our tests the cohesive energies of 22 transition metals missed by 0.4 eV per atom on average, and a compound carries its elements' errors in proportion.", "The states at the Fermi level are averaged over about 0.1 eV.", "A label such as Au1 counts that element's sites, in the structure's order.", "The formation energy is relative to hcp Mg, fcc Au and hcp Zn.", "Our list of phases has no other structure of this formula, so none was compared."], "values": {"formation_energy_eV_per_atom": -0.29, "energy_above_hull_meV_per_atom": 8, "cohesive_energy_eV_per_atom": 2.76, "band_gap_eV": 0.0, "states_at_fermi_level_per_eV_per_atom": 0.22, "unenhanced_sommerfeld_coefficient_mJ_per_K2_per_mol_of_atoms": 0.52, "density_g_per_cm3": 13.35, "volume_Å3_per_atom": 15.89, "magnetic_order": "none", "formation_energy_with_spin_orbit_eV_per_atom": -0.297, "band_gap_with_spin_orbit_eV": 0.0, "states_at_fermi_level_with_spin_orbit_per_eV_per_atom": 0.22, "dimensions_of_bonding": 3, "is_polar": false, "nearest_neighbours_Å": {"Au–Zn": 2.71, "Mg–Au": 2.79}, "neighbours": {"Mg": "8 Au (4 at 2.79 and 4 at 2.80 Å) and 6 Zn (4 at 3.08 and 2 at 3.21 Å)", "Au1": "6 Zn at 2.71 Å, 2 Mg at 2.79 Å and 5 Au (1 at 3.08 and 4 at 3.19 Å)", "Au2": "7 Zn at 2.71 to 2.77 Å, 1 Mg at 2.80 Å and 6 Au at 3.07 to 3.27 Å", "Zn1": "8 Au (4 at 2.71 and 4 at 2.77 Å), 4 Zn at 3.15 Å and 2 Mg at 3.21 Å", "Zn2": "8 Au (4 at 2.71 and 4 at 2.73 Å) and 6 Zn (2 at 3.15 and 4 at 3.21 Å)", "Zn3": "8 Au (2 at 2.71, 2 at 2.75 and 4 at 2.77 Å), 2 Mg at 3.08 Å and 4 Zn at 3.21 Å"}, "lowest_mixture_of_other_formulas": [{"formula": "AuZn", "space_group": "P2_13", "share_of_atoms": 0.667, "formation_energy_eV_per_atom": -0.232, "structure_is_by_analogy": true}, {"formula": "MgAu2Zn", "space_group": "P6_3/mmc", "share_of_atoms": 0.333, "formation_energy_eV_per_atom": -0.431, "structure_is_from": "OQMD"}], "energy_above_that_mixture_meV_per_atom": 8}, "structure": {"cell": {"a": 4.458, "b": 6.42, "c": 13.33}, "sites": [["Mg", "2a", 0, 0, 0], ["Au", "4h", 0, 0.2396, 0.5], ["Au", "8l", 0, 0.2549, 0.1709], ["Zn", "2d", 0.5, 0, 0.5], ["Zn", "4i", 0, 0, 0.3327], ["Zn", "4j", 0.5, 0, 0.1596]], "relaxed_in": "r²SCAN", "before_relaxation": {"source": "a calculated one from the Alexandria database", "space_group": "Immm", "cell": {"a": 4.599, "b": 6.269, "c": 13.715}, "sites": [["Mg", "2a", 0, 0, 0], ["Au", "4h", 0, 0.2434, 0.5], ["Au", "8l", 0, 0.2534, 0.1706], ["Zn", "2d", 0.5, 0, 0.5], ["Zn", "4i", 0, 0, 0.3336], ["Zn", "4j", 0.5, 0, 0.1607]]}}, "notes_on_the_results": {"notes": ["The AuZn in the mixture lies 10 meV per atom below a measured form, which is in space group Pm-3m (COD 1510322).", "The relaxed crystal is itself among the listed phases, one from Alexandria.", "No lower state came from starting with parallel spins."]}, "run_times": {"relaxation_and_ground_state": ["The learned potential PET-MAD, first guess at the structure, which DFT may not use (12 atoms): 16 s on 4 vCPUs (AMD EPYC).", "r²SCAN single point, 4 runs (12 atoms): from 12 s (48 k-points, spin-polarised) to 22 s (200 k-points, spin-polarised, light settings) on 4 vCPUs (AMD EPYC), summing to 66 s.", "r²SCAN single point (12 atoms, 480 k-points): 10 s on 16 vCPUs (AMD EPYC).", "r²SCAN relaxation, 2 runs (12 atoms): 23 s (480 k-points, 6 steps) and 25 s (192 k-points, 8 steps) on 16 vCPUs (AMD EPYC).", "r²SCAN single point with band energies (12 atoms, 243 k-points, bands at 193 k-points): 13 s on 16 vCPUs (AMD EPYC).", "r²SCAN single point with density of states (12 atoms, 135 k-points, 1,080-point k-mesh for the density of states): 13 s on 16 vCPUs (AMD EPYC).", "r²SCAN+SOC single point with density of states (12 atoms, 135 k-points, 1,080-point k-mesh for the density of states): 41 s on 16 vCPUs (AMD EPYC).", "Together these used 39 vCPU-minutes."]}}